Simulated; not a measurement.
{"formula": "Sr6BiP2I3", "space_group": "C2/m", "property": "electric field gradients and quadrupole couplings", "method": {"name": "r²SCAN+rVV10", "program": "dft", "known_error": "In our tests on 74 crystals, 83 quadrupole couplings of various elements lay typically 10% from the measured ones, and within 25% four times in five, though small ones can be far off."}, "notes": ["The gradients are for atoms at rest. Vzz is the tensor's principal value of largest size. A coupling is the size of eQVzz/h, for the isotope's tabulated quadrupole moment Q (Stone, IAEA, INDC(NDS)-0833, 2021, and for Bi arXiv:2503.19488). A site's number counts its element's sites in the structure's order. The gradients are calculated with harder PAW data than usual, which can change the gradients at elements other than Bi by about a tenth.", "Spin–orbit coupling is left out, which can move the gradients at and beside Bi and I. In our tests it moved some heavy elements' by next to nothing, and Bi's in Bi₂Se₃ by over half.", "The remaining notes are on the crystal's structure and ground state.", "Without spin–orbit coupling, the gap in r²SCAN+rVV10 of a compound of Pb, Bi or Po can be far wider than the real one, as it is in PbTe and Bi₂Te₃.", "With spin–orbit coupling a gap in r²SCAN+rVV10 is usually too narrow, so it needn't be nearer the real one than the gap without."], "caution": "Some of these results are doubtful; see the notes after them.", "values": {"sites": {"Sr1": {"Vzz_1e21_V_per_m2": 3.09, "asymmetry": 0.13, "isotope": "87Sr", "quadrupole_coupling_size_MHz": 22.8, "highest_NQR_line_MHz": 3.79}, "Sr2": {"Vzz_1e21_V_per_m2": 3.58, "asymmetry": 0.12, "isotope": "87Sr", "quadrupole_coupling_size_MHz": 26.4, "highest_NQR_line_MHz": 4.39}, "Sr3": {"Vzz_1e21_V_per_m2": 3.01, "asymmetry": 0.32, "isotope": "87Sr", "quadrupole_coupling_size_MHz": 22.2, "highest_NQR_line_MHz": 3.67}, "Bi": {"Vzz_1e21_V_per_m2": 13.7, "asymmetry": 0.96, "Vzz_axis": "at 60° to its shortest bond (to Sr)", "isotope": "209Bi", "quadrupole_coupling_size_MHz": 140, "highest_NQR_line_MHz": 21.4}, "P": {"Vzz_1e21_V_per_m2": 1.44, "asymmetry": 0.6}, "I1": {"Vzz_1e21_V_per_m2": -3.63, "asymmetry": 0.17, "isotope": "127I", "quadrupole_coupling_size_MHz": 60.5, "highest_NQR_line_MHz": 18.0}, "I2": {"Vzz_1e21_V_per_m2": 2.23, "asymmetry": 0.26, "isotope": "127I", "quadrupole_coupling_size_MHz": 37.1, "highest_NQR_line_MHz": 11.0}}}, "structure": {"cell": {"a": 20.537, "b": 4.621, "c": 9.469, "beta": 104.72}, "sites": [["Sr", "4i", 0.1632, 0, 0.1256], ["Sr", "4i", 0.1799, 0, 0.5551], ["Sr", "4i", 0.483, 0, 0.7577], ["Bi", "2a", 0, 0, 0], ["P", "4i", 0.331, 0, 0.6597], ["I", "2c", 0, 0, 0.5], ["I", "4i", 0.3342, 0, 0.1677]], "relaxed_in": "r²SCAN+rVV10", "starting_structure": "a calculated one from the Alexandria database"}, "ground_state": {"method": "r²SCAN+rVV10", "program": "dft", "energy_above_hull_meV_per_atom": 19, "magnetic_order": "none"}, "notes_on_the_results": {"notes": ["By Löwdin's projections, Bi's p orbital along the axis of Vzz holds 1.37 electrons, and the two across it 1.35 each on average. These counts move charge from anions to cations, so they compare only between sites with like neighbours, and to about 0.03 electron. In our tests an imbalance of under 0.2 electron followed the gradient poorly.", "Where the asymmetry is near 1, Vzz's sign and axis say little."]}, "run_times": {"this_property": ["r²SCAN+rVV10 single point with electric field gradients (12 atoms, 96 k-points, 800 eV cutoff): 67 s on 16 vCPUs (Intel Xeon).", "r²SCAN+rVV10 single point (12 atoms, 96 k-points): 18 s on 16 vCPUs (Intel Xeon).", "Together these used 23 vCPU-minutes."]}}